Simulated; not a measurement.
{"formula": "Ca3Zn2Ga3", "space_group": "Cmcm", "property": "electric field gradients and quadrupole couplings", "method": {"name": "r²SCAN", "program": "dft", "known_error": "In our tests on 74 crystals, 83 quadrupole couplings of various elements lay typically 10% from the measured ones, and within 25% four times in five, though small ones can be far off."}, "notes": ["The gradients are for atoms at rest. Vzz is the tensor's principal value of largest size. A coupling is the size of eQVzz/h, for the isotope's tabulated quadrupole moment Q (Stone, IAEA, INDC(NDS)-0833, 2021). A site's number counts its element's sites in the structure's order."], "caution": "Some of these results are doubtful; see the notes after them.", "structure": {"cell": {"a": 4.419, "b": 10.749, "c": 14.859}, "sites": [["Ca", "4c", 0, 0.1231, 0.25], ["Ca", "8f", 0, 0.4062, 0.1078], ["Zn", "8f", 0, 0.2977, 0.5972], ["Ga", "4c", 0, 0.8294, 0.25], ["Ga", "8f", 0, 0.1121, 0.038]], "relaxed_in": "r²SCAN", "starting_structure": "a calculated one from the Alexandria database"}, "values": {"sites": {"Ca1": {"Vzz_1e21_V_per_m2": 1.21, "asymmetry": 0.2, "isotope": "43Ca", "quadrupole_coupling_size_MHz": 1.19, "highest_NQR_line_MHz": 0.254}, "Ca2": {"Vzz_1e21_V_per_m2": 1.29, "asymmetry": 0.15, "isotope": "43Ca", "quadrupole_coupling_size_MHz": 1.27, "highest_NQR_line_MHz": 0.272}, "Zn": {"Vzz_1e21_V_per_m2": 3.98, "asymmetry": 0.13, "isotope": "67Zn", "quadrupole_coupling_size_MHz": 11.7, "highest_NQR_line_MHz": 3.51}, "Ga1": {"Vzz_1e21_V_per_m2": -3.0, "asymmetry": 0.73, "Vzz_axis": "along b", "isotope": "69Ga", "quadrupole_coupling_size_MHz": 12.4, "highest_NQR_line_MHz": 6.74}, "Ga2": {"Vzz_1e21_V_per_m2": 5.2, "asymmetry": 0.74, "Vzz_axis": "at 82° to its shortest bond (to Zn)", "isotope": "69Ga", "quadrupole_coupling_size_MHz": 21.5, "highest_NQR_line_MHz": 11.7}}}, "ground_state": {"method": "r²SCAN", "program": "dft", "energy_above_hull_meV_per_atom": 22, "magnetic_order": "none"}, "notes_on_the_results": {"notes": ["By Löwdin's projections, Ga1's p orbital along the axis of Vzz holds 1.06 electrons, and the two across it 0.94 each on average; Ga2's p orbital along the axis of Vzz holds 0.87 electrons, and the two across it 0.98 each on average. These counts move charge from anions to cations, so they compare only between sites with like neighbours, and to about 0.03 electron. In our tests an imbalance of under 0.2 electron followed the gradient poorly.", "At Ca1, Ca2 and Zn, a coarser mesh of k-points may change the gradient by up to a quarter, or by 0.04 × 10²¹ V/m² where it is small."]}, "run_times": {"this_property": ["r²SCAN single point with electric field gradients, 2 runs (16 atoms): 16 s (288 k-points) and 28 s (648 k-points) on 16 vCPUs (AMD EPYC).", "r²SCAN single point (16 atoms, 288 k-points): 22 s on 16 vCPUs (AMD EPYC).", "Together these used 18 vCPU-minutes."]}}